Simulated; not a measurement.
{"formula": "Ga3AlN4", "space_group": "Cm", "property": "elastic stiffness", "method": {"name": "r²SCAN, from the stresses under strains of about 1% with the atoms relaxed, at 0 K", "program": "dft", "known_error": "In our tests of r²SCAN on semiconductors and insulators without moments, the bulk modulus was typically 6% from the measured one (167 crystals), and the shear modulus 4%, mostly too high (57)."}, "notes": ["The constants are the independent ones, in Voigt's notation, with x along a and y in the plane of a and b.", "The first three moduli are a polycrystal's, as Hill's means of Reuss's and Voigt's bounds, and they give the sound speeds and the Debye temperature. The hydrostatic bulk modulus is a single crystal's, in the limit of zero pressure. The minimum conductivity is Cahill's estimate of what vibrations alone would carry in the same solid fully disordered, at high temperature, and isn't the crystal's.", "An elastically stable crystal can still have unstable vibrations.", "The remaining notes are on the crystal's structure and ground state.", "The gap in r²SCAN is typically 20 to 30% too narrow, by our tests."], "structure": {"cell": {"a": 11.647, "b": 3.164, "c": 5.477, "beta": 118.05}, "sites": [["Ga", "2a", 0, 0, 0], ["Ga", "2a", 0.2487, 0, 0.5817], ["Ga", "2a", 0.498, 0, 0.4964], ["Al", "2a", 0.7482, 0, 0.0808], ["N", "2a", 0.1908, 0, 0.1837], ["N", "2a", 0.4379, 0, 0.7712], ["N", "2a", 0.6879, 0, 0.6937], ["N", "2a", 0.9332, 0, 0.2651]], "relaxed_in": "r²SCAN", "starting_structure": "an ordered model of a disordered alloy, made by putting other elements into a structure from the Materials Project or the Crystallography Open Database and relaxing it with the learned potential PET-OMat"}, "values": {"bulk_modulus_GPa": 201, "shear_modulus_GPa": 118, "young_modulus_GPa": 296, "poisson_ratio": 0.25, "elastically_stable": true, "elastic_constants_GPa": {"C11": 367, "C12": 106, "C13": 127, "C22": 374, "C23": 125, "C33": 350, "C44": 115, "C55": 131, "C66": 107, "C15": 27.0, "C25": -15.9, "C35": -13.6, "C46": -7.3}, "density_g_per_cm3": 5.45, "hydrostatic_bulk_modulus_GPa": 201, "bulk_modulus_bounds_GPa": [201, 201], "shear_modulus_bounds_GPa": [117, 119], "universal_anisotropy_index": 0.11, "bulk_over_shear_modulus": 1.7, "young_moduli_along_x_y_z_GPa": [301, 316, 281], "linear_compressibilities_along_x_y_z_per_TPa": [1.68, 1.64, 1.66], "longitudinal_sound_speed_km_per_s": 8.11, "transverse_sound_speed_km_per_s": 4.65, "mean_sound_speed_km_per_s": 5.17, "debye_temperature_K": 689, "minimum_lattice_thermal_conductivity_W_per_m_K": 1.9}, "ground_state": {"method": "r²SCAN", "program": "dft", "energy_above_hull_meV_per_atom": 4, "magnetic_order": "none"}, "run_times": {"this_property": ["r²SCAN relaxation in a fixed cell for the elastic constants, 8 runs (8 atoms, 243 k-points): from 8 s (4 steps) to 14 s (5 steps) on 16 vCPUs (AMD EPYC), summing to 94 s."]}}